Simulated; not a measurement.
{"formula": "Ca3In2As4", "space_group": "Pnnm", "property": "pair of antisites", "of": {"defect": "Ca and In on each other's sites", "charge": 0}, "method": {"name": "r²SCAN+rVV10 supercell, relaxed in a fixed cell", "program": "dft", "known_error": "It wasn't checked against measurement; in our tests larger cells changed it by up to 0.52 eV, and may change it by more where the two atoms aren't neighbours or leave their sites."}, "notes": ["Two nearby atoms of unlike elements, from among As, Ca and In, were exchanged in a supercell of 72 atoms that repeats every 10.9 Å, and all atoms were relaxed in the fixed cell.", "Only the neutral defect was calculated, though in a crystal with a gap a charged one may cost less.", "An element's sites are numbered in the order in which the structure lists them."], "caution": "The crystal's structure or ground state is in some doubt; see the notes after the results.", "structure": {"cell": {"a": 6.606, "b": 16.095, "c": 4.314}, "sites": [["Ca", "2a", 0, 0, 0], ["Ca", "4g", 0.2779, 0.1954, 0], ["In", "4g", 0.14, 0.4117, 0], ["As", "4g", 0.2289, 0.827, 0], ["As", "4g", 0.2576, 0.5708, 0]], "relaxed_in": "r²SCAN+rVV10", "starting_structure": "a calculated one from the Materials Project"}, "values": {"energy_to_exchange_two_nearby_atoms_eV": 1.71}, "ground_state": {"method": "r²SCAN+rVV10", "program": "dft", "energy_above_hull_meV_per_atom": 0, "magnetic_order": "none"}, "notes_on_the_results": {"notes": ["The cheapest pair that stays exchanged is Ca1–In (3.51 Å), whose exchange takes 1.71 eV.", "The mean distance to the atoms that were nearest to each site goes from 3.00 to 2.96 Å with In on Ca1's site (6 As, which end at 2.80 to 3.61 Å) and from 2.68 to 2.80 Å with Ca on In's site (4 As). Those atoms are each site's nearest before the swap, and needn't be so afterwards.", "The crystal's gap in r²SCAN+rVV10 is 0.66 eV, and the swap leaves no level deep in it, and no free electrons or holes.", "A learned potential (PET-OMat) gave DFT its first guesses, and found no other low minimum by pushing the atoms around this pair, leaving aside any in which it goes back. Also relaxed: Ca2–In (3.60 Å), 0.33 eV higher; Ca2–In (3.65 Å) from its first guess, 0.35 eV higher; Ca2–In (3.65 Å) from a pushed guess, 0.43 eV higher; As2–Ca1 (2.92 Å), 3.73 eV higher; As1–Ca1 (3.17 Å), 3.93 eV higher; As2–Ca1 (5.57 Å), 4.54 eV higher; As1–Ca2 (5.42 Å), 5.32 eV higher; another As1–Ca2 (5.42 Å), 5.32 eV higher; As1–Ca1 (5.35 Å) from a pushed guess, 5.43 eV higher; As1–Ca2 (5.94 Å), 5.47 eV higher; As1–Ca1 (5.80 Å), 5.53 eV higher; As1–Ca1 (5.35 Å) from its first guess, 5.59 eV higher. As1–Ca2 (3.02 Å), As1–Ca2 (3.28 Å) and As1–Ca2 (3.37 Å) don't count, since on relaxing one of the two atoms goes back to its own site. Further pairs were relaxed only with that potential, which puts As1–In (2.69 Å), As2–In (2.64 Å), As2–In (2.68 Å) and As2–Ca2 (2.95 Å) higher, though it can misrank them, but can't rule out As1–Ca1 (5.96 Å).", "The remaining notes are on the crystal's structure and ground state.", "Learned potentials relaxed some other structures of this formula and put them higher, and DFT didn't calculate them, so one may still be lower.", "At its size, the gap in r²SCAN+rVV10 is typically 20 to 40% too narrow, by our tests, and can be under half the real one."]}, "run_times": {"this_property": ["The learned potential PET-OMat, relaxations of a supercell with an antisite pair, 2 runs (72 atoms): 64 s (12 defect positions) and 66 s (7 defect positions) on 16 vCPUs (AMD EPYC).", "r²SCAN+rVV10 relaxation in a fixed cell, 19 runs (72 atoms, 8 k-points): from 38 s (4 steps) to 6.3 min (31 steps) on 16 vCPUs, summing to 41 min.", "r²SCAN+rVV10 single point, 37 runs: from 25 s (18 atoms, 128 k-points) to 5.0 min (72 atoms, 32 k-points) on 16 vCPUs, summing to 71 min.", "r²SCAN+rVV10 single point (18 atoms, 32 k-points): 19 s on 4 vCPUs (Intel Xeon).", "Together these used 30 vCPU-hours.", "Its runs, timed or not, include those on the perfect crystal."]}}